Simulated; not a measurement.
{"material": "amorphous SiO₂/largely crystalline HfO₂ with an oxide layer of Mg, at 10.9×10¹⁴ cations/cm²", "family": "thinner and thicker dipole layers between amorphous silica and largely crystalline hafnia", "design": {"dopant": "Mg", "codopant": null, "share": 50, "cations": 12}, "added_cations_1e14_per_cm2": {"Mg": 10.88}, "method": "Learned potentials made this structure. NEP89 quenched the two films, and PET-MAD relaxed them, and then, with every mass set to 25 u, melted the middle of the stack at 5000 K, held it at 3200 K for 4.5 ps, cooled it to 1400 K in 9 ps and then to 100 K, and relaxed it. r²SCAN at 500 eV (PAW, Γ point, dipole correction) then relaxed it for up to 12 steps, towards 0.12 eV/Å. Atoms tagged 0 stayed where the potentials put them, and those tagged 2 moved as one body. The undoped stacks' and crystalline oxides' values were calculated beforehand in the DFT code, with the same PAW files. A threshold shift is the vacuum step of a blank, which is the same stack with a layer of HfO₂, less this stack's. The blank's layer has as many cations as this one. What HSE06 adds to the blank is taken from a blank with eight. No cell was tested for whether bonds still join the silica to the hafnia.", "check_against_measurements": "At this dose the method failed its check. With La, Al and Y, mean shifts from the blank were 0.37 V off, where predicting no shift gives 0.29, though the three came out in the measured order. From the stack with no layer, which wasn't the check's zero, they were 0.20 V off. The measured values were interpolated or scaled from other doses, and the other elements and quantities are unchecked at this one. Measured with Mg alone, in other stacks: −0.2 V (Ritzenthaler et al., ICICDT 2015) and −0.5 V (Sato et al., VLSI Symposium 2008), both at unknown doses.", "limits": "There is no silicon channel, gate metal or fixed charge, and the layer was put at the interface by hand. The potentials have no explicit long-range electrostatics. PET-MAD's energies favour large dipoles more than r²SCAN's do, so it probably exaggerates differences between layers. The slab's free faces can set its gap. The melt's height is fixed by an assumed volume for each oxide, which the added thickness mostly repeats.", "note": "This is one small glass. Its step scatters from glass to glass by 0.6 to 1.2 V, depending on the layer, so only the mean of many is a prediction. A state's shares are as the DFT code divides it among the atoms, and another division would give other shares.", "zero_of_the_shifts": "The blank only adds HfO₂ to HfO₂, which should shift nothing, yet its vacuum step lies 0.41 ± 0.05 V from that of the stack with no layer, for an unknown cause. So the zero of these shifts is unsure by about that much, and those from the blank were mostly more negative than the measured ones.", "threshold_shift_of_all_cells_V": {"mean": -0.498, "standard_error": 0.091, "cells": 128, "mean_from_the_stack_with_no_layer": -0.088}, "r2SCAN": {"vacuum_step_hafnia_less_silica_eV": -3.014, "slab_gap_eV": 2.058, "highest_filled_state_shares": {"O": 0.95, "Si": 0.04, "Hf": 0.0, "Mg": 0.02}, "lowest_empty_state_shares": {"O": 0.4, "Si": 0.0, "Hf": 0.6, "Mg": 0.0}, "threshold_shift_V": 1.219, "largest_force_left_eV_per_angstrom": 0.11, "dopants": {"Mg": {"effective_coordination_number": 4.05, "oxygen_bond_angstrom": 1.999, "share_of_its_oxygens_on_Si": 0.75, "share_of_its_oxygens_on_Hf": 0.44}}, "Si_O_Si_bridges": 34, "oxygens_on_one_Si": 28, "O_O_bonds": 0}, "structure_from_the_learned_potentials": {"cell_angstrom": [10.5, 10.5, 29.0], "elements": "O O O O O O O O O O Si O O Si O Si O Si Si Si O O Si O Si Si O O O O O O O O O Si Si Si Si O O O O Si Si Si Si O O O O O O Si O Si Si Si O Si Si O O O Si O O O O O O O O O Hf O O Hf O O O O Hf Hf O Hf Hf O O O O O O O Hf Hf Hf O O O Hf O O O O Hf O O O O O Hf Hf O O O O Hf O O O Hf Hf O O Hf Hf O O O Hf O Hf O O Hf Hf O Hf O Hf O O O Mg O Mg Mg O Mg Mg O O Mg Mg Mg O O O O O O Mg O Mg Mg O Mg", "tags": "111111010110011001101100110001111110100000001100101011010100010101000000212212122222111121121111122112211112221212222211212122112222211111212211111111111111111111111111", "positions_angstrom": [[1.312, 6.762, 15.284], [2.03, 7.501, 12.854], [10.132, 10.086, 11.01], [1.632, 0.44, 9.607], [9.714, 4.852, 11.089], [6.61, 1.134, 12.928], [4.453, 9.65, 6.794], [2.775, 1.074, 16.45], [8.537, 1.467, 6.345], [8.524, 7.167, 10.623], [0.709, 7.042, 13.729], [7.376, 3.233, 5.032], [0.946, 4.693, 7.034], [6.284, 2.778, 12.786], [5.729, 0.104, 10.621], [6.876, 3.673, 8.956], [5.668, 2.308, 6.557], [6.079, 10.244, 12.171], [1.804, 1.985, 10.226], [7.638, 4.477, 6.073], [7.423, 4.866, 9.889], [7.019, 2.09, 9.339], [7.037, 1.801, 5.818], [3.736, 7.984, 8.853], [4.345, 4.4, 14.173], [0.135, 10.335, 9.458], [4.227, 7.091, 6.446], [0.634, 2.072, 6.626], [2.06, 8.692, 6.927], [6.454, 7.768, 15.359], [5.854, 3.345, 11.404], [3.557, 5.587, 9.989], [7.24, 9.129, 12.199], [0.602, 1.971, 11.379], [7.965, 5.842, 15.614], [10.15, 5.696, 7.058], [0.268, 0.64, 12.231], [1.544, 3.213, 7.363], [5.978, 0.838, 9.205], [6.539, 0.26, 5.441], [0.088, 8.867, 8.76], [5.784, 6.479, 8.423], [7.687, 3.846, 7.571], [4.573, 2.698, 7.683], [7.627, 10.332, 16.857], [4.569, 6.757, 9.512], [0.469, 8.68, 7.178], [9.09, 5.178, 5.933], [5.015, 7.299, 10.981], [5.279, 3.87, 8.598], [0.1, 5.533, 13.542], [10.352, 9.984, 6.402], [3.142, 2.352, 10.93], [1.264, 0.511, 16.68], [9.738, 0.863, 8.532], [6.843, 6.42, 14.578], [5.798, 6.813, 6.816], [8.884, 5.672, 10.04], [4.536, 1.378, 8.639], [9.944, 0.983, 6.932], [3.575, 8.362, 7.264], [4.828, 9.724, 13.1], [6.461, 5.6, 5.986], [5.613, 5.278, 14.861], [6.073, 9.755, 6.657], [7.675, 3.364, 13.402], [9.519, 5.755, 8.551], [6.605, 8.215, 6.505], [3.15, 3.108, 7.023], [6.627, 10.364, 8.073], [1.504, 2.949, 8.951], [10.481, 7.232, 6.661], [4.648, 1.293, 22.15], [0.909, 0.704, 18.269], [1.146, 8.014, 23.54], [1.144, 9.268, 21.957], [8.107, 1.054, 17.859], [6.395, 5.43, 22.439], [3.103, 4.333, 15.265], [1.148, 6.543, 22.152], [6.394, 4.055, 23.91], [8.142, 9.27, 21.957], [9.896, 5.432, 22.44], [4.648, 2.763, 23.541], [5.074, 8.092, 19.041], [9.755, 2.708, 17.253], [6.993, 4.208, 16.385], [3.823, 4.053, 18.776], [8.146, 6.546, 22.15], [6.212, 5.405, 20.37], [3.609, 6.374, 17.297], [1.149, 4.017, 21.96], [5.059, 2.956, 13.919], [0.859, 3.733, 16.607], [2.634, 4.598, 17.301], [1.062, 6.556, 19.737], [4.634, 1.344, 17.021], [2.898, 1.615, 23.967], [2.896, 4.056, 23.918], [2.867, 10.41, 20.37], [8.1, 4.786, 19.647], [9.891, 1.616, 23.967], [2.898, 6.867, 23.968], [6.829, 2.963, 19.805], [8.338, 2.772, 15.861], [2.317, 7.857, 16.605], [4.693, 1.124, 18.95], [6.395, 9.307, 23.915], [8.146, 1.298, 22.141], [4.646, 6.545, 22.148], [9.942, 5.439, 20.336], [9.894, 0.18, 22.441], [4.749, 6.081, 19.089], [6.395, 6.864, 23.967], [9.896, 6.866, 23.966], [4.652, 9.269, 21.955], [4.643, 4.018, 21.959], [2.896, 0.181, 22.44], [3.497, 8.771, 15.366], [8.524, 4.373, 17.746], [1.145, 1.293, 22.157], [4.734, 9.786, 19.88], [4.648, 8.014, 23.539], [10.084, 8.202, 13.607], [2.896, 9.307, 23.909], [8.146, 2.764, 23.536], [8.15, 1.533, 19.822], [1.203, 5.845, 17.97], [8.146, 4.022, 21.954], [6.4, 1.613, 23.964], [8.145, 8.015, 23.541], [9.894, 4.058, 23.911], [6.398, 0.178, 22.439], [6.67, 10.334, 20.283], [10.254, 8.173, 19.884], [1.045, 9.834, 19.717], [8.326, 8.629, 19.848], [9.537, 0.721, 13.231], [1.146, 2.766, 23.544], [1.014, 9.469, 16.212], [2.897, 5.428, 22.444], [9.891, 9.308, 23.912], [9.62, 0.042, 20.3], [5.401, 3.023, 16.664], [5.33, 9.214, 14.946], [5.975, 10.434, 16.506], [2.894, 9.284, 13.414], [1.132, 4.629, 14.86], [8.312, 10.32, 15.435], [9.111, 8.604, 11.886], [10.157, 9.945, 14.66], [7.35, 6.314, 13.082], [2.93, 6.056, 20.292], [6.809, 7.307, 11.512], [4.136, 3.927, 10.882], [3.292, 6.507, 11.778], [1.956, 8.386, 18.666], [7.869, 9.026, 17.827], [6.177, 5.558, 17.737], [0.092, 1.295, 15.916], [1.422, 10.444, 13.096], [7.993, 6.859, 19.178], [7.323, 7.143, 17.202], [3.797, 4.983, 12.8], [4.896, 3.017, 20.086], [8.234, 1.589, 14.265], [9.522, 2.804, 19.356], [8.853, 4.859, 12.778]]}, "structure_after_r2SCAN": {"cell_angstrom": [10.5, 10.5, 29.0], "elements": "O O O O O O O O O O Si O O Si O Si O Si Si Si O O Si O Si Si O O O O O O O O O Si Si Si Si O O O O Si Si Si Si O O O O O O Si O Si Si Si O Si Si O O O Si O O O O O O O O O Hf O O Hf O O O O Hf Hf O Hf Hf O O O O O O O Hf Hf Hf O O O Hf O O O O Hf O O O O O Hf Hf O O O O Hf O O O Hf Hf O O Hf Hf O O O Hf O Hf O O Hf Hf O Hf O Hf O O O Mg O Mg Mg O Mg Mg O O Mg Mg Mg O O O O O O Mg O Mg Mg O Mg", "tags": "111111010110011001101100110001111110100000001100101011010100010101000000212212122222111121121111122112211112221212222211212122112222211111212211111111111111111111111111", "positions_angstrom": [[1.399, 6.718, 15.265], [2.107, 7.465, 12.853], [10.199, 10.071, 11.0], [1.658, 0.44, 9.567], [9.717, 4.763, 11.061], [6.689, 1.096, 12.922], [4.453, 9.65, 6.794], [2.921, 1.005, 16.411], [8.537, 1.467, 6.345], [8.597, 7.129, 10.634], [0.787, 6.992, 13.711], [7.376, 3.233, 5.032], [0.946, 4.693, 7.034], [6.342, 2.735, 12.804], [5.757, 0.092, 10.622], [6.876, 3.673, 8.956], [5.668, 2.308, 6.557], [6.148, 10.214, 12.147], [1.851, 1.977, 10.2], [7.638, 4.477, 6.073], [7.415, 4.872, 9.892], [7.016, 2.092, 9.348], [7.037, 1.801, 5.818], [3.736, 7.984, 8.853], [4.437, 4.355, 14.158], [0.158, 10.34, 9.434], [4.227, 7.091, 6.446], [0.634, 2.072, 6.626], [2.06, 8.692, 6.927], [6.564, 7.707, 15.348], [5.906, 3.322, 11.437], [3.588, 5.574, 9.99], [7.307, 9.1, 12.162], [0.676, 1.953, 11.377], [8.086, 5.777, 15.538], [10.15, 5.696, 7.058], [0.349, 0.612, 12.203], [1.544, 3.213, 7.363], [5.978, 0.838, 9.205], [6.539, 0.26, 5.441], [0.088, 8.867, 8.76], [5.784, 6.479, 8.423], [7.687, 3.846, 7.571], [4.573, 2.698, 7.683], [7.78, 10.269, 16.822], [4.574, 6.761, 9.504], [0.469, 8.68, 7.178], [9.09, 5.178, 5.933], [5.041, 7.302, 10.973], [5.279, 3.87, 8.598], [0.189, 5.482, 13.515], [10.352, 9.984, 6.402], [3.193, 2.336, 10.903], [1.401, 0.468, 16.626], [9.738, 0.863, 8.532], [6.932, 6.37, 14.54], [5.798, 6.813, 6.816], [8.905, 5.63, 10.034], [4.536, 1.378, 8.639], [9.944, 0.983, 6.932], [3.575, 8.362, 7.264], [4.914, 9.692, 13.094], [6.461, 5.6, 5.986], [5.708, 5.229, 14.838], [6.073, 9.755, 6.657], [7.708, 3.343, 13.468], [9.519, 5.755, 8.551], [6.605, 8.215, 6.505], [3.15, 3.108, 7.023], [6.627, 10.364, 8.073], [1.504, 2.949, 8.951], [10.481, 7.232, 6.661], [4.8, 1.237, 22.103], [1.028, 0.673, 18.215], [1.298, 7.958, 23.493], [1.295, 9.212, 21.91], [8.278, 0.966, 17.846], [6.547, 5.373, 22.392], [3.211, 4.29, 15.259], [1.3, 6.486, 22.105], [6.546, 3.999, 23.863], [8.294, 9.214, 21.91], [10.047, 5.375, 22.393], [4.8, 2.706, 23.494], [5.217, 8.045, 19.014], [9.899, 2.638, 17.224], [7.144, 4.14, 16.304], [3.96, 4.02, 18.742], [8.297, 6.489, 22.103], [6.363, 5.363, 20.331], [3.749, 6.322, 17.262], [1.301, 3.96, 21.913], [5.119, 2.889, 13.946], [0.987, 3.692, 16.613], [2.764, 4.556, 17.27], [1.208, 6.525, 19.696], [4.786, 1.296, 16.94], [3.049, 1.559, 23.92], [3.047, 4.0, 23.871], [3.017, 10.376, 20.333], [8.244, 4.735, 19.575], [10.043, 1.56, 23.92], [3.05, 6.81, 23.921], [6.969, 2.909, 19.763], [8.454, 2.666, 15.858], [2.428, 7.798, 16.571], [4.842, 1.06, 18.864], [6.547, 9.25, 23.868], [8.298, 1.242, 22.094], [4.798, 6.488, 22.101], [10.088, 5.402, 20.294], [10.045, 0.124, 22.394], [4.904, 6.018, 19.024], [6.546, 6.808, 23.92], [10.048, 6.81, 23.919], [4.804, 9.213, 21.908], [4.795, 3.961, 21.912], [3.047, 0.124, 22.393], [3.619, 8.713, 15.358], [8.67, 4.318, 17.681], [1.297, 1.237, 22.11], [4.877, 9.742, 19.822], [4.799, 7.958, 23.492], [10.16, 8.148, 13.593], [3.048, 9.251, 23.862], [8.298, 2.708, 23.489], [8.301, 1.487, 19.785], [1.346, 5.846, 17.929], [8.298, 3.966, 21.907], [6.552, 1.557, 23.917], [8.297, 7.958, 23.494], [10.046, 4.002, 23.864], [6.55, 0.121, 22.392], [6.81, 10.283, 20.242], [10.397, 8.148, 19.817], [1.198, 9.809, 19.661], [8.471, 8.579, 19.791], [9.629, 0.708, 13.211], [1.298, 2.71, 23.497], [1.141, 9.422, 16.182], [3.048, 5.372, 22.397], [10.043, 9.251, 23.865], [9.779, 0.012, 20.27], [5.536, 2.993, 16.682], [5.45, 9.152, 14.915], [6.137, 10.393, 16.465], [2.983, 9.251, 13.381], [1.238, 4.569, 14.83], [8.476, 10.261, 15.412], [9.183, 8.566, 11.86], [10.303, 9.921, 14.602], [7.397, 6.278, 13.035], [3.072, 6.002, 20.261], [6.854, 7.276, 11.453], [4.208, 3.896, 10.827], [3.35, 6.457, 11.772], [2.12, 8.364, 18.634], [8.009, 8.957, 17.783], [6.353, 5.489, 17.712], [0.252, 1.27, 15.851], [1.492, 10.4, 13.087], [8.15, 6.81, 19.14], [7.484, 7.075, 17.147], [3.88, 4.947, 12.799], [5.041, 2.957, 19.997], [8.308, 1.522, 14.238], [9.659, 2.769, 19.331], [8.905, 4.821, 12.761]]}, "run_times": ["melt and quench of 2 cells with the learned potential PET-MAD, 64 runs (168 atoms): 2,048 to 5,435 s each on 4 vCPUs (AMD EPYC, Intel Xeon).", "r²SCAN relaxation, 128 runs (168 atoms): 111 to 1,016 s each on 16 vCPUs (AMD EPYC, Intel Xeon).", "HSE06 single point, 4 runs (168 atoms): 385 to 671 s each on 16 vCPUs (AMD EPYC, Intel Xeon)."]}